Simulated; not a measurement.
{"formula": "Y4Ni3Al16", "space_group": "P4/mmm", "property": "electric field gradients and quadrupole couplings", "method": {"name": "r²SCAN", "program": "our DFT code", "known_error": "In our tests on 74 crystals, 83 quadrupole couplings of various elements lay typically 10% from the measured ones, and within 25% four times in five, though small ones can be far off."}, "notes": ["The gradients are for atoms at rest. Vzz is the tensor's principal value of largest size. A coupling is the size of eQVzz/h, for the isotope's tabulated quadrupole moment Q (Stone, IAEA, INDC(NDS)-0833, 2021). A site's number counts its element's sites in the structure's order."], "caution": "Some of these results are doubtful; see the notes after them.", "values": {"sites": {"Y": {"Vzz_1e21_V_per_m2": -2.51, "asymmetry": 0.98}, "Ni1": {"Vzz_1e21_V_per_m2": null}, "Ni2": {"Vzz_1e21_V_per_m2": -0.99, "asymmetry": 0.18, "isotope": "61Ni", "quadrupole_coupling_size_MHz": 3.87, "highest_NQR_line_MHz": 1.95}, "Al1": {"Vzz_1e21_V_per_m2": -0.05, "asymmetry": 0.0, "Vzz_axis": "along c (towards a neighbouring Ni)", "isotope": "27Al", "quadrupole_coupling_size_MHz": 0.169, "highest_NQR_line_MHz": 0.051}, "Al2": {"Vzz_1e21_V_per_m2": 1.76, "asymmetry": 0.0, "Vzz_axis": "along c", "isotope": "27Al", "quadrupole_coupling_size_MHz": 6.23, "highest_NQR_line_MHz": 1.87}, "Al3": {"Vzz_1e21_V_per_m2": 0.88, "asymmetry": 0.92, "Vzz_axis": "along c", "isotope": "27Al", "quadrupole_coupling_size_MHz": 3.11, "highest_NQR_line_MHz": 0.834}, "Al4": {"Vzz_1e21_V_per_m2": 3.3, "asymmetry": 0.14, "Vzz_axis": "at 87° to its shortest bond (to Ni)", "isotope": "27Al", "quadrupole_coupling_size_MHz": 11.7, "highest_NQR_line_MHz": 3.49}}}, "structure": {"cell": {"a": 6.025, "c": 11.059}, "sites": [["Y", "4i", 0, 0.5, 0.1911], ["Ni", "1a", 0, 0, 0], ["Ni", "2e", 0, 0.5, 0.5], ["Al", "2g", 0, 0, 0.2195], ["Al", "2h", 0.5, 0.5, 0.1975], ["Al", "4j", 0.2786, 0.2786, 0], ["Al", "8r", 0.2528, 0.2528, 0.3821]], "relaxed_in": "r²SCAN", "starting_structure": "a calculated one from the Alexandria database"}, "ground_state": {"method": "r²SCAN", "program": "our DFT code", "energy_above_hull_meV_per_atom": 35, "magnetic_order": "none"}, "notes_on_the_results": {"notes": ["In 10²¹ V/m², Vzz comes out as +0.68 (asymmetry 0.00) at Ni1. That isn't given as a value, since it changes much with the k-points.", "At Al1, a coarser mesh of k-points changes the gradient by 28%.", "By Löwdin's projections, Al2's p orbital along the axis of Vzz holds 0.66 electrons, and the two across it 0.77 each on average; Al3's p orbital along the axis of Vzz holds 0.72 electrons, and the two across it 0.75 each on average; Al4's p orbital along the axis of Vzz holds 0.59 electrons, and the two across it 0.80 each on average. These counts move charge from anions to cations, so they compare only between sites with like neighbours, and to about 0.03 electron. In our tests such counts followed large changes of a gradient, but not always those of about 10%.", "The gradient at Ni2 is less sure than the known error says. In our repeats of gradients over 0.3 × 10²¹ V/m² that passed our other checks, our DFT code's and VASP's sizes differed by over a quarter at 17 of 48 sites of Ni and 12 of 44 of Ir, against 4% of all others.", "At Y and Ni2, a coarser mesh of k-points may change the gradient by up to a quarter, or by 0.04 × 10²¹ V/m² where it is small.", "Where the asymmetry is near 1, Vzz's sign and axis say little."]}, "run_times": {"this_property": ["Our DFT code, r²SCAN single point with electric field gradients, 2 runs (23 atoms): 10 s (216 k-points) and 15 s (486 k-points) on 16 vCPUs (AMD EPYC).", "Our DFT code, r²SCAN single point (23 atoms, 216 k-points): 12 s on 16 vCPUs (AMD EPYC).", "Together these used 9.9 vCPU-minutes."]}}